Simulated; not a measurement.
{"material": "amorphous Zn₆₇Al₃₃ oxide", "nominal_atomic_percent": {"Al": 15.24, "O": 53.81, "Zn": 30.95}, "how_its_cells_were_made": "The learned potential PET-MAD-S 1.6 cooled 6 melts of about 102 atoms (starting temperature 3200 to 3400 K) at 69 to 75 K/ps, with its pressure corrected to DFT's, to 45% of their starting temperature, and then to 300 K in a few ps. VASP, in r²SCAN+rVV10 without spin, then relaxed each glass's atoms and volume at 0 K. Springs kept the hot anions from pairing. So fast a quench leaves more disorder than a real glass has, and the composition may really crystallise or unmix.", "cell": "Number 2 of 6. One cell's values scatter about the glass's.", "atoms_in_the_cell": {"Al": 16, "O": 56, "Zn": 32}, "structure": {"method": "A learned potential's quench, last relaxed in r²SCAN+rVV10 by our DFT code.", "cubic_cell_side_angstrom": 10.819, "positions_angstrom": {"Al": [[1.7, 5.68, 10.03], [8.3, 3.06, 8.74], [1.77, 2.19, 5.06], [9.25, 8.62, 3.02], [9.78, 2.63, 3.73], [4.04, 9.7, 7.86], [5.94, 10.36, 6.11], [10.59, 6.77, 7.59], [1.88, 5.57, 5.43], [3.47, 3.21, 10.15], [2.61, 6.26, 2.49], [10.09, 1.35, 6.71], [4.0, 6.47, 8.0], [6.3, 4.59, 6.68], [0.37, 10.78, 0.12], [0.14, 4.9, 2.21]], "O": [[7.77, 4.27, 7.6], [0.23, 5.88, 6.13], [8.78, 7.25, 4.05], [1.5, 9.98, 4.63], [0.68, 8.23, 7.49], [6.47, 0.08, 0.81], [1.2, 5.64, 3.46], [9.48, 0.12, 0.23], [9.9, 6.05, 1.33], [6.99, 1.98, 9.24], [5.6, 7.69, 3.97], [2.92, 5.58, 6.98], [7.21, 9.17, 6.03], [2.72, 7.02, 4.71], [9.71, 4.36, 3.49], [8.61, 2.04, 2.56], [8.87, 7.16, 7.43], [2.37, 10.22, 7.83], [5.69, 7.64, 0.67], [3.32, 1.64, 4.5], [3.45, 2.2, 0.85], [1.01, 9.09, 10.72], [0.98, 1.21, 9.9], [0.15, 8.47, 2.7], [4.15, 9.56, 9.7], [0.48, 3.4, 1.41], [5.24, 3.2, 6.41], [6.65, 5.52, 5.25], [4.35, 8.03, 7.38], [9.28, 3.7, 10.03], [7.65, 6.37, 10.19], [1.04, 1.54, 6.57], [0.62, 1.94, 3.73], [5.6, 2.55, 2.76], [2.98, 6.8, 9.46], [1.2, 0.22, 1.68], [8.27, 8.33, 1.64], [5.57, 5.66, 7.93], [6.49, 0.86, 5.17], [9.3, 2.05, 5.32], [7.68, 9.53, 9.21], [9.12, 10.32, 3.42], [9.76, 10.43, 6.52], [3.95, 5.22, 2.83], [1.93, 3.98, 9.79], [4.68, 4.37, 10.7], [2.12, 3.82, 5.44], [4.14, 10.27, 2.47], [1.61, 5.96, 0.96], [0.17, 6.17, 9.25], [5.46, 10.81, 7.78], [4.31, 9.87, 5.74], [3.66, 2.42, 8.55], [3.12, 7.86, 1.88], [9.39, 1.77, 8.21], [6.79, 5.14, 2.07]], "Zn": [[0.31, 7.59, 0.96], [7.34, 3.36, 2.36], [2.03, 1.25, 8.32], [7.47, 8.32, 10.72], [7.18, 7.45, 5.2], [5.16, 8.57, 2.33], [1.72, 8.7, 8.99], [5.92, 10.38, 9.85], [4.27, 7.93, 5.4], [0.22, 10.78, 3.38], [8.16, 6.43, 2.13], [0.19, 2.95, 10.33], [3.36, 3.69, 6.99], [0.9, 9.86, 6.48], [3.37, 10.58, 4.24], [5.59, 5.73, 3.63], [2.5, 9.65, 1.57], [7.47, 6.2, 8.3], [6.0, 5.69, 0.23], [5.19, 2.2, 4.65], [1.77, 2.09, 1.87], [5.54, 1.96, 8.0], [3.97, 7.93, 10.74], [8.44, 0.52, 9.49], [5.02, 0.99, 1.66], [4.43, 3.74, 1.77], [9.4, 5.55, 10.32], [9.74, 5.75, 4.79], [8.19, 0.36, 1.66], [1.38, 8.14, 4.09], [8.57, 9.12, 7.47], [8.31, 0.31, 4.96]]}}, "density": {"method": "The volume that VASP's r²SCAN+rVV10 gave after the learned potential's quench.", "known_error": "It was 4% from the measured density (root mean square) in 45 oxide glasses and dense films.", "g_per_cm3": 4.48}, "thermal_conductivity": {"method": "Calculated by the harmonic theory of Allen and Feldman, in r²SCAN+rVV10 without spin, by our plane-wave PAW DFT code. That relaxed the cell's atoms again at its volume, to 0.003 eV/Å, and found its force constants by perturbation theory, at 500 eV and Γ. They were interpolated to 4×4×4 wavevectors, with the long-ranged forces of the Born charges. A mode's diffusivity sums its couplings to the others by the heat flux, and we gave that sum's delta function a Gaussian's standard deviation of 1.1 meV, which is four spacings of the lower half of the modes. The modes have Bose–Einstein statistics, and the structure is frozen at every temperature. Anharmonicity, the long free paths of sound waves, any electrons' heat and a film's interfaces are left out.", "known_error": "It usually reads low, and it failed its check on films. For about 55 bulk oxide glasses at room temperature, it gave a median 0.8 of the measured value, and 0.65 to 1.1 for eight in ten. About a quarter of those were measured as diffusivities, which we multiplied by our own heat capacities. For 19 oxide and nitride films the median was 0.8 too, but that range was 0.5 to 1.6, and it predicted the changes between one laboratory's films no better than assuming none. In–Zn and In–Ga–Zn oxides read 0.45 to 0.75, and no oxide of Hf or Zr could be checked. Other temperatures are nearly unchecked, and the cold values can be much lower still, as Si₃N₄'s was at 100 K.", "cautions": ["Some of these results are doubtful; see the notes after them."], "at_300_k_w_per_m_k": 0.769, "along_x_y_and_z_at_300_k_w_per_m_k": [0.759, 0.777, 0.77], "by_temperature_w_per_m_k": {"100 K": 0.456, "150 K": 0.582, "200 K": 0.667, "250 K": 0.726, "300 K": 0.769, "400 K": 0.822, "500 K": 0.853, "600 K": 0.871}, "notes_on_the_results": {"cautions": ["In this cell, some interpolated modes away from Γ are imaginary, and are left out."]}}, "dielectric_response": {"method": "Perturbation theory in r²SCAN+rVV10 by our DFT code, on a shifted 2×2×2 mesh, with the ions' part from the harmonic modes at Γ. One soft mode can dominate that part in a cell.", "known_error": "These weren't themselves checked against measurements. In 356 oxide cells both constants were a median 2% above those of a method in VASP, whose static constant erred by about 25% against measured oxides. That one was 1.6 to 1.8 times too high for five of nine films with much La or Zr, and only 0.4 to 0.6 of the four highest measured constants, those of Nb₂O₅, SrTa₂O₆, LaLuO₃ and a bismuth borate.", "electronic_dielectric_constant": 3.4, "static_dielectric_constant": 13.8, "mean_born_charges_e": {"Al": 2.65, "O": -1.92, "Zn": 2.03}}, "run_times": ["r²SCAN+rVV10 relaxation, perturbation theory with a field and Allen–Feldman sums in our DFT code (104 atoms): 579 s on 16 vCPUs (AMD EPYC)."]}